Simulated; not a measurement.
{"formula": "Li2TcF6", "space_group": "P4_2/mnm", "property": "effective masses", "method": {"name": "r²SCAN without spin–orbit coupling or phonons, as the bare bands' conductivity masses, averaged over each edge's carriers at 300 K", "program": "The DFT code and BoltzTraP2 26.3.1"}, "notes": ["A carrier's mass is the harmonic mean over directions.", "The distance to the next band is the least at one k-point, among the states within 0.1 eV of the edge.", "The moments are held in their order, which a real crystal may have lost at 300 K. Another order, even of nearly the same energy, can halve or double a heavy mass.", "Values are capped at 50 mₑ. A heavier mass is only rough, and the interpolation's noise can make it far too light.", "The remaining notes are on the crystal's structure and ground state.", "r²SCAN can choose the wrong magnetic order, or give one to a crystal that really has none."], "caution": "Some of these results are doubtful; see the notes after them.", "structure": {"cell": {"a": 4.657, "c": 9.062}, "sites": [["Li", "4e", 0, 0, 0.3378], ["Tc", "2a", 0, 0, 0], ["F", "4f", 0.2955, 0.2955, 0], ["F", "8j", 0.3041, 0.3041, 0.3397]], "relaxed_in": "r²SCAN", "starting_structure": "a calculated one from the Open Quantum Materials Database"}, "values": {"electron_mass_mₑ": "over 50", "electron_masses_by_direction_mₑ": {"in the ab plane": "over 50", "along c": "over 50"}, "electron_density_of_states_mass_mₑ": 43, "effective_density_of_conduction_states_at_300_K_per_cm3": 7e+21, "conduction_bottom_at": "X", "distance_to_the_next_conduction_band_of_its_spin_eV": 0.0, "hole_mass_mₑ": 9.0, "hole_masses_by_direction_mₑ": {"in the ab plane": 6.0, "along c": "over 50"}, "hole_density_of_states_mass_mₑ": 8.5, "effective_density_of_valence_states_at_300_K_per_cm3": 6.2e+20, "valence_top_at": "Z", "distance_to_the_next_valence_band_of_its_spin_eV": 0.07}, "ground_state": {"method": "r²SCAN", "program": "dft", "energy_above_hull_meV_per_atom": 0, "magnetic_order": "antiferromagnetic", "kind_of_order_is_decided_in_this_method": false}, "notes_on_the_results": {"notes": ["The conduction band comes within 0.02 eV of its bottom at Γ too.", "Electrons, whose edge lies at X: 73 mₑ in the ab plane and 3400 along c, with a harmonic mean of 110. Their band comes within 0.02 eV of that edge at Γ, where the gap counts as direct. Their density-of-states mass, with all bands and valleys, is 42.7 mₑ. At the edge's own wavevector, the next band of its spin lies 0.06 eV higher. Among the states within 0.1 eV of the edge, that vertical distance falls to zero.", "The valence band comes within 0.02 eV of its top at Γ too.", "Holes, whose edge lies at Z: 6.02 mₑ in the ab plane and 3000 along c, with a harmonic mean of 9.03. Their band comes within 0.02 eV of that edge at Γ, where the gap counts as direct. Their density-of-states mass, with all bands and valleys, is 8.48 mₑ. At the edge's own wavevector, the next band of its spin lies 0.21 eV lower. Among the states within 0.1 eV of the edge, that vertical distance falls to about 0.07 eV.", "The remaining notes are on the crystal's structure and ground state.", "The magnetic order is undecided, since the lowest states are too close to rank with confidence.", "The gap depends on the order: in r²SCAN and on the same k-points, another state, with a net moment of 3.0 μB per formula unit, has a gap that is 0.07 eV narrower.", "Without a U, the gap in r²SCAN of a compound with moments on an open d shell can be several times too narrow."], "on_the_method": {"known_error": "We have no test on magnets or on bands as narrow as its electrons' and holes', whose masses depend strongly on the functional, and whose real carriers often hop as small polarons."}}, "run_times": {"this_property": ["r²SCAN single point with band energies, 5 runs (18 atoms, 192 k-points, spin-polarised): from 6 s (bands at 1 k-point) to 36 s (bands at 320 k-points) on 16 vCPUs, summing to 93 s.", "BoltzTraP2, band interpolation and Boltzmann transport (18 atoms, 12 bands, 191 irreducible k-points): 8 s on 4 vCPUs (Intel Xeon).", "Together these used 25 vCPU-minutes."]}}